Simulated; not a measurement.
{"formula": "RbSmO2", "space_group": "R-3m", "property": "point defect", "of": {"defect": "interstitial Rb"}, "method": {"name": "r²SCAN supercell at one k-point, searched from several starting structures in PBEsol, relaxed in VASP, given its energies by single points in our DFT code, corrected for its size, and set against HSE06's band edges", "program": "VASP 6.6.1 for the supercells' structures, with our DFT code for their energies, our DFT code for the band edges and the permittivity, and pydefect 0.10.1 for the correction", "known_error": "This sort of defect wasn't checked systematically, but donors' levels deeper than 0.1 eV were 0.4 eV from measured ones on average, and anion vacancies' 0.6 eV; formation energies were 0.5 eV off for Schottky and Frenkel pairs, nearly all in halides, and a like calculation of neutral oxygen vacancies was 0.8 eV off. All those tests but the oxygen vacancies' had VASP's energies for the supercells, and not our DFT code's. The cells weren't relaxed again in our DFT code, which would usually change the energies only slightly."}, "notes": ["Charges from +1 to −1 were calculated, in a supercell of 48 atoms whose images lie 9.9 Å apart. There, at one mean-value k-point, away from Γ, VASP relaxed six defect structures with PBEsol, and then, with r²SCAN, the best at each charge that the defect held. A relaxation stops, often at its first step in the second functional, once it is predicted to gain under 4 meV more in the first or 8 meV in the second, and that gain is counted. One that runs out of steps may have up to 50 meV left. The size correction (after Kumagai and Oba) uses a static permittivity of 10.3 to 19.0 by axis.", "Aligned by the mean electrostatic potential, HSE06's valence-band top lies 0.72 eV below r²SCAN's, and its conduction-band bottom 0.28 eV above r²SCAN's, whose gap is 3.93 eV with the supercell's settings. The 4f electrons of Sm are held in the core, so any band edge, level or trapping that they would bring is left out. Unless it is said below, a deep level stays put while those edges move, so its depth changes by that edge's shift.", "O₂ is taken as no richer than at 1000 K and 1 bar, and all else is at 0 K.", "Only its likeliest places were calculated, so a lower one may have been missed. Only the nearest neighbours are listed, so longer bonds may be left out. HSE06 often makes so wide a gap too narrow, by a few tenths of an eV or, in the widest, by over 2 eV, so levels may lie further from one edge or both than is given, and one just inside the true gap may be missed. The edges' error also passes into the formation energies of charged states, and of those with a shallow or localised carrier.", "The remaining notes are on the crystal's structure and ground state.", "Sm is calculated as trivalent, with its 4f electrons held in the core, so their moment and levels are left out. Its PAW file is pslibrary's, regenerated with an added f projector that was set by agreement with VASP.", "Sm's empty 4f level may really lie below the conduction band, and narrow the gap.", "The gap in r²SCAN is usually too narrow, unless a real 4f level lies inside it."], "caution": "Some of these results are doubtful; see the notes after them.", "values": {"host_band_gap_eV": 4.93, "stable_charges": [1, 0], "further_charges_may_be_stable": true, "transition_levels": [{"charges": "+1/0", "above_valence_band_eV": null, "below_conduction_band_eV": null}], "formation_energy_with_fermi_level_at_valence_band_top_eV": {"+1": 0.27, "0": null}, "formation_energy_with_fermi_level_in_mid_gap_eV": 2.73, "growth_for_these_energies": {"favours_the_defect": "most", "chemical_potentials_from_elements_at_0_K_eV": {"Rb": 0.0}, "in_equilibrium_with": ["elemental Rb"]}, "opposite_growth": {"chemical_potentials_from_elements_at_0_K_eV": {"Rb": -1.57}, "in_equilibrium_with": ["O₂ gas at 1000 K and 1 bar", "solid Sm₂O₃ from the Materials Project"], "adds_to_formation_energy_eV": 1.57}, "unpaired_electrons": {"+1": 0, "0": 1}}, "structure": {"cell": {"a": 3.582, "c": 19.619}, "sites": [["Rb", "3a", 0, 0, 0], ["Sm", "3b", 0, 0, 0.5], ["O", "6c", 0, 0, 0.2267]], "relaxed_in": "r²SCAN", "starting_structure": "a measured one from the Crystallography Open Database"}, "ground_state": {"method": "r²SCAN", "program": "our DFT code", "energy_above_hull_meV_per_atom": 0, "magnetic_order_without_4f_moments": "none"}, "notes_on_the_results": {"notes": ["The formation energies and levels are from single points in our DFT code with r²SCAN, at the same k-point, on the structures that VASP relaxed: the perfect cell's and the defect's at a charge of +1, and also as the trapped electron distorts it. The elements' energies are our DFT code's too, as the chemical potentials are. The structures, the spins, the orbitals that decide which states count and the relaxation that follows a capture are VASP's. So are r²SCAN's own gap and band edges above. Any other structure's energy is VASP's, plus the two codes' difference at the nearest of those charges. Our DFT code holds the 4f electrons of Sm in the core too, with an f projector that was set by agreement with VASP.", "It isn't known whether the defect can turn negative.", "At a charge of +1, it has 4 O at 2.62 to 2.70 Å, 3 Rb at 2.85 Å and 1 Sm at 3.02 Å, and 3 Rb atoms have moved 0.7 to 0.8 Å away from it. At a charge of 0 the defect has the localised electron. 29% of its orbital is on one Sm, with 34% in all on three Rb nearby. The Sm's 6 bonds to O, of 2.29 to 2.47 Å, change by between −0.01 and +0.17 Å. The Sm moves 0.20 Å relative to those neighbours.", "The following capture's numbers are only for information, and aren't settled, since the energy of one of its two charges isn't. At a charge of 0 the defect can capture a hole from the valence-band top, which frees 4.66 eV. The atoms then move, by 3.4 amu^½ Å in mass-weighted distance, and give 0.80 eV to phonons, so the emission peaks at 3.86 eV. Of that relaxation, 0.40 eV is the correction for the cell's size, mostly for the ions' polarisation beyond it. The motion and its forces are only those within the cell. By the forces that set off that motion, the phonons' mean energy is 42 meV, and so the Huang–Rhys factor is 19. That makes the band 0.43 eV wide at half its height in the cold, and 0.53 eV at 300 K. The two states' parabolas cross 4.7 eV up, which is the classical barrier to capture without light. Any error in HSE06's gap passes into these energies.", "At a charge of 0 the electron is loosely trapped. In our tests such ones came out up to 1.1 eV deeper than in HSE06, so that charge's energy and levels aren't settled.", "These numbers aren't settled, and are only for information. With the Fermi level at the valence-band top, the formation energy came out at 4.92 eV at a charge of 0. A localised carrier's energy is from an orbital of the distorted cell without it, and moves with its band edge from r²SCAN to HSE06. Counted from the valence-band top, the runs put the level (+1/0) at 4.66 eV.", "Another form of this crystal is 1 meV per atom lower, so this one may be unstable to a distortion that this supercell can't hold."]}, "run_times": {"this_property": ["Our DFT code, r²SCAN single point (4 atoms, 196 k-points): 5 s on 4 vCPUs (Intel Xeon).", "Our DFT code, HSE06 single point with band energies (4 atoms, 81 k-points, bands at 3 k-points): 22 s on 16 vCPUs (Intel Xeon).", "Our DFT code, r²SCAN single point with band energies (4 atoms, 256 k-points, bands at 4 k-points): 4 s on 4 vCPUs (Intel Xeon).", "Our DFT code, r²SCAN DFPT Γ-point phonons, permittivity and Born charges with their ground state (4 atoms, 196 k-points, 256-point k-mesh for the field's response in a reduced basis, 672-point k-mesh for the sum of the electric susceptibility): 3.6 min on 4 vCPUs (Intel Xeon).", "pydefect, finite-size charge corrections, 10 runs: 2 to 4 s each on 4 vCPUs, summing to 22 s.", "Our DFT code, r²SCAN single point, 3 runs (1 k-point): from 11 s to 12 s (both of those: 49 atoms, charged cell) on 16 vCPUs (Intel Xeon), summing to 35 s.", "Our DFT code, r²SCAN single point with band energies (4 atoms, 256 k-points, bands at 22 k-points): 7 s on 16 vCPUs (Intel Xeon).", "Its runs, timed or not, include those on the perfect crystal, and any on an element, but not those behind its hull of competing phases."]}}